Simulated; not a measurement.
{"formula": "Li2CrSnF6", "space_group": "P1", "property": "Mössbauer parameters", "of": {"nucleus": "119Sn"}, "method": {"name": "r²SCAN", "program": "dft", "known_error": "In our tests its isomer shifts missed 27 measured ones by 0.12 mm/s on average, and its splittings were typically a quarter off, and too large for tin(II)."}, "notes": ["The parameters are for atoms at rest. Velocities are for the γ ray of 23.87 keV. They are calculated without the U, on the structure and in the magnetic order that r²SCAN+U gave. The splitting has the sign of eQVzz, for the excited level's tabulated quadrupole moment Q of −132 mb (Stone, IAEA, INDC(NDS)-0833, 2021).", "The hyperfine field rests on the calculated magnetic order, leaves out its orbital and dipolar parts, and isn't given as a value. At Sb in Pd₂MnSb it was 15% too large (Phys. Rev. C 13, OSTI 7362589).", "The isomer shift is against CaSnO₃ or SnO₂, from the density at the nucleus by a straight line that is fitted to the measured shifts of 27 sites. How well it ranks similar crystals hasn't been tested.", "Spin–orbit coupling is left out, which can move the gradients at and beside Sn. In our tests it moved some heavy elements' by next to nothing, and Bi's in Bi₂Se₃ by over half.", "The gradients are those of the magnetic state, whose order, uneven filling of the orbitals or slight distortion can give a site a gradient or an asymmetry that the structure's symmetry forbids.", "The remaining notes are on the crystal's structure and ground state.", "In our tests on five chlorides and bromides, the gap in r²SCAN with a U was up to 1.5 eV too narrow. We have tested no fluoride, whose gap may be several eV too narrow.", "r²SCAN+U can choose the wrong magnetic order, or give one to a crystal that really has none."], "caution": "The crystal's structure or ground state is in some doubt; see the notes after the results.", "values": {"sites": {"Sn": {"isomer_shift_mm_per_s": 3.8, "quadrupole_splitting_mm_per_s": 1.65, "Vzz_1e21_V_per_m2": -19.7, "asymmetry": 0.26, "Vzz_axis": "at 20° to its shortest bond (to F)", "contact_hyperfine_field_T": null}}}, "structure": {"cell": {"a": 5.295, "b": 5.508, "c": 5.358, "alpha": 113.29, "beta": 90.14, "gamma": 112.15}, "sites": [["Li", "1a", 0, 0, 0], ["Li", "1a", 0.5379, 0.0152, 0.5027], ["Cr", "1a", 0.8305, 0.5947, 0.3717], ["Sn", "1a", 0.2965, 0.5758, 0.8244], ["F", "1a", 0.0192, 0.3761, 0.1204], ["F", "1a", 0.2306, -0.1118, 0.6948], ["F", "1a", 0.2927, 0.9248, 0.1793], ["F", "1a", 0.702, 0.8449, 0.6695], ["F", "1a", 0.7326, 0.779, 0.1562], ["F", "1a", 0.819, 0.3851, 0.6032]], "relaxed_in": "r²SCAN+U (U = 1 eV on Cr)", "starting_structure": "a calculated one from the Alexandria database"}, "ground_state": {"method": "r²SCAN+U", "program": "dft", "energy_above_hull_meV_per_atom": 119, "magnetic_order": "antiferromagnetic"}, "notes_on_the_results": {"notes": ["At Sn the calculation gives a contact hyperfine field of size 1.1 T.", "By Löwdin's projections, Sn's valence shell holds 1.76 s and 1.09 p electrons, of which the p orbital along the axis of Vzz holds 0.47 electrons, and the two across it 0.31 each on average. These counts move charge from anions to cations, so they compare only between sites with like neighbours, and to about 0.03 electron. In our tests an imbalance of under 0.2 electron followed the gradient poorly. In a few test crystals an s electron was worth about +3.6 mm/s of shift, and a p electron −0.4.", "The remaining notes are on the crystal's structure and ground state.", "The crystal's relaxation moved far from the starting structure.", "The electrons with a U may settle in several states, and this is the lowest that a search found in this cell."]}, "run_times": {"this_property": ["r²SCAN single point, 3 runs (20 atoms, spin-polarised): from 30 s (36 k-points) to 1.9 min (150 k-points) on 16 vCPUs (Intel Xeon), summing to 3.4 min.", "r²SCAN single point with electric field gradients (20 atoms, 150 k-points, spin-polarised): 78 s on 16 vCPUs (Intel Xeon).", "Together these used 75 vCPU-minutes."]}}